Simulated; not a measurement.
{"formula": "Na6Mg(SO4)4", "space_group": "P2_1/c", "property": "band gap", "method": {"name": "HSE06, without phonons or spin–orbit coupling, but for the values that name the coupling", "program": "dft"}, "notes": ["Coordinates of k are in the reciprocal axes of the conventional cell."], "values": {"band_gap_eV": 7.42, "gap_type": "indirect, but nearly direct", "valence_top_at": "zone-boundary point k = (0.5, 0, 0)", "conduction_bottom_at": "Γ", "least_direct_gap_eV": 7.45, "least_direct_gap_at": "Γ", "band_gap_with_spin_orbit_eV": 7.42}, "structure": {"cell": {"a": 9.725, "b": 9.165, "c": 8.131, "beta": 113.27}, "sites": [["Na", "4e", 0.1128, 0.1354, 0.683], ["Na", "4e", 0.3129, 0.5149, 0.9652], ["Na", "4e", 0.4455, 0.6517, 0.5911], ["Mg", "2a", 0, 0, 0], ["S", "4e", 0.1411, 0.6945, 0.2225], ["S", "4e", 0.339, 0.1481, 0.1532], ["O", "4e", 0.0295, 0.685, 0.6554], ["O", "4e", 0.0988, 0.603, 0.3449], ["O", "4e", 0.135, 0.6035, 0.0697], ["O", "4e", 0.1985, 0.0953, 0.1682], ["O", "4e", 0.2918, 0.7429, 0.8159], ["O", "4e", 0.3328, 0.1911, 0.6396], ["O", "4e", 0.355, 0.0839, 0.9964], ["O", "4e", 0.4648, 0.1033, 0.3202]], "relaxed_in": "r²SCAN", "starting_structure": "a measured one from the Crystallography Open Database"}, "ground_state": {"method": "r²SCAN", "program": "dft", "energy_above_hull_meV_per_atom": 0, "band_gap_eV": 6.26, "magnetic_order": "none"}, "notes_on_the_results": {"notes": ["Spin–orbit coupling doesn't change the gap in r²SCAN on this structure, and so is taken not to change HSE06's."], "on_the_method": {"known_error": "In our tests on 19 crystals other than halides to which it gave over 6 eV, HSE06 missed the measured gap, mostly an edge of absorption, by 0.65 eV on average, and was usually too narrow."}}, "run_times": {"this_property": ["HSE06 single point with band energies (54 atoms, 12 k-points, bands at 6 k-points): 34 s on 32 vCPUs (AMD EPYC).", "r²SCAN+SOC single point with band energies (54 atoms, 16 k-points, with a search for the band edges over many further k-points): 50 s on 16 vCPUs (AMD EPYC).", "Together these used 31 vCPU-minutes.", "Of these, the runs added for a study of the band edges with spin–orbit coupling (methods run: r²SCAN+SOC) used 13 vCPU-minutes.", "A calculation may also rest on runs that weren't added for it."]}}